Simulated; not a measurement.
{"title": "H* + H* → H₂(g), at the two atoms of one dimer (Si–H and Si–H) on H-covered Si₀.₅Ge₀.₅(001)-2×1, strained to the lattice of Si (−2.0%)", "sort": "recombinative desorption", "process": "epitaxy on Si₀.₅Ge₀.₅ from the vapour, or its doping, pretreatment or contamination", "equation": "H* + H* → H₂(g)", "surface": "H-covered Si₀.₅Ge₀.₅(001)-2×1, strained to the lattice of Si (−2.0%): rows of dimers, eight to a cell. Each dangling bond bears H. The site is the two atoms of one dimer (Si and Si), which each bear H. In the equation, * marks a group on the surface.", "series": [{"series": "recombinative desorption, as the crystal changes (reaction: H* + H* → H₂(g); face: (001)-2×1; cover of the other sites: H; strain: that of growth on Si; at the two atoms of one dimer (Si–H and Si–H))", "what_changes": "the crystal", "here": "Si₀.₅Ge₀.₅"}, {"series": "recombinative desorption, as the cover of the other sites changes (reaction: H* + H* → H₂(g); crystal: Si₀.₅Ge₀.₅; face: (001)-2×1; strain: that of growth on Si; at the two atoms of one dimer (Si–H and Si–H))", "what_changes": "the cover of the other sites", "here": "H"}, {"series": "recombinative desorption, as the reaction changes (crystal: Si₀.₅Ge₀.₅; face: (001)-2×1; cover of the other sites: H; site: the two atoms of one dimer; strain: that of growth on Si)", "what_changes": "the reaction", "here": "H* + H* → H₂(g), at the two atoms of one dimer (Si–H and Si–H)"}, {"series": "recombinative desorption, as the site changes (reaction: H* + H* → H₂(g); crystal: Si₀.₅Ge₀.₅; face: (001)-2×1; cover of the other sites: H; strain: that of growth on Si)", "what_changes": "the site", "here": "at the two atoms of one dimer (Si–H and Si–H)"}, {"series": "recombinative desorption, as the site's atoms change (reaction: H* + H* → H₂(g); crystal: Si₀.₅Ge₀.₅; face: (001)-2×1; cover of the other sites: H; site: the two atoms of one dimer; strain: that of growth on Si)", "what_changes": "the site's atoms", "here": "at the two atoms of one dimer (Si–H and Si–H)"}, {"series": "recombinative desorption, as the strain changes (reaction: H* + H* → H₂(g); crystal: Si₀.₅Ge₀.₅; face: (001)-2×1; cover of the other sites: H; at the two atoms of one dimer (Si–H and Si–H))", "what_changes": "the strain", "here": "that of growth on Si"}], "method": {"slab": "The slab has 7 atomic layers, and was built, before its strain, at the weighted mean of the r²SCAN+rVV10 lattice constants of Si and Ge. Its atoms are in one fixed random arrangement, apart from the site's, and other arrangements would give other values. Its lowest two layers are held, as is the underside's ending of H. The top's reconstruction and cover were chosen, and weren't tested against others. For this record DFT relaxed all but the 64 held atoms of the slab's 160 (Ge₅₅Si₅₇H₄₈), in a periodic cell of 15.37 by 15.37 Å at 90° (2.36 nm²) that is 25 Å high.", "dft": "Plane-wave PAW DFT in our DFT code, with a cutoff of 510 eV (around which the plane waves fade out), the single k-point (0.25, 0.25), Gaussian smearing of 0.02 eV and a dipole correction. Each gas is one molecule in a box, at the same cutoff. Structures were converged on r²SCAN+rVV10's own forces, to 0.03 eV/Å unless a doubt says otherwise, by our optimiser, in which a learned potential only chooses the next point. Each energy is then a single point with a search for lower electronic states, magnetic ones included. The values in HSE06-D3(BJ), rev-vdW-DF2, RPBE and ωB97M-V are such single points on r²SCAN+rVV10's structures, and not those methods' own minima or saddles. RPBE has no dispersion term, so can put a state that dispersion binds, as it does a large adsorbed molecule, far too high.", "search": "Paths were searched with the potential PET-MAD (PET-MAD-S 1.6, learned from r²SCAN without spin), with D3(BJ) added. From 3 choices of reacting atoms it relaxed 96 poses with the bonds half made, tried to climb from 3 of them to saddles, and drove the bonds from 10 other starts, and found 13 paths, repeats included. 3 of the lowest paths were then tried in DFT. The record gives one that runs downhill from the gas if there is one, and otherwise the lowest, preferring those without side reactions. Each saddle has a negative curvature in DFT, and was followed down on both sides. A lower path, or another reaction altogether, may exist.", "clusters": "A value “on a cluster” is the slab's in ωB97M-V, plus the named method's less ωB97M-V's on H14Ge4Si5, which is cut from each structure around the reacting atoms, with H on its 12 cut bonds. A gas is its own cluster. Those runs are our DFT code's, all-electron and scalar-relativistic, with the functionals in x2c-TZVPPall with added diffuse functions, and with no counterpoise correction. CCSD(T) is on restricted Hartree–Fock orbitals, with a frozen core and frozen natural orbitals, in x2c-TZVPPall, and MP2 adds the step to x2c-QZVPPall with diffuse functions, without extrapolating. Whatever the cluster leaves out, such as most of a molecule's binding by dispersion, stays the hybrid's. As a test of the cut, the change from r²SCAN+rVV10 to ωB97M-V in the barrier differs by 0.03 eV between cluster and slab, or 1% of that value.", "zero_point_terms": "They are harmonic, from the vibrations of 8 atoms at and around the reacting bonds, with all the others held. Each is for r²SCAN+rVV10's own states, and needn't suit a method whose value is between others."}, "known_errors": ["This sort of step missed our check against measurements. Against 6 measured barriers to the desorption of H₂ from Si, Ge and diamond, and of HCl and HBr from Ge, with zero-point terms added and the lowest of our mechanisms for each, r²SCAN+rVV10 was off by 0.33 eV on average (15% of their mean size), and too high in 4. On the same structures the error was 0.34 eV (15%) in HSE06-D3(BJ), 0.43 eV (19%) in rev-vdW-DF2, 0.49 eV (21%) in RPBE. Of 8 differences over 0.3 eV between those cases, r²SCAN+rVV10 had the right sign in 8, and was off by 0.63 eV (39%) on average. Most of the references rest on desorption peaks with an assumed prefactor, and are uncertain by about 15%. The largest misses, on diamond, are each for one mechanism. ", "In 94 random steps of this kind, a second search with two to four times the tries found a path more than 0.1 eV lower, or one with no barrier, in 6, where barriers averaged 1.0 eV. Six slower ones hadn't ended, and neither search can find a mechanism that wasn't among its routes.", "On our structures, mostly of non-metals, VASP's single points repeated 133 of r²SCAN+rVV10's barriers to 0.008 eV on average (1% of their mean size), and 159 reaction energies to 0.012 eV (1%). A finer k-mesh moved such values by under 0.01 eV on average (under 1%), and by 0.17 eV at most.", "Energies are electronic ones, extrapolated to no smearing, with no zero-point, thermal or entropy terms and no spin–orbit coupling. They hold for this slab and coverage, and the slab's size wasn't varied for this case."], "reacting_bonds": {"site_and_mechanism": "the two groups join and leave", "bonds_to_form": ["H159–H160"], "bonds_to_break": ["Si11–H159", "Si12–H160"], "pairs_that_the_search_drew_together": ["Si12–H159"]}, "outcome": "One saddle was found on the path.", "values": [{"quantity": "barrier", "definition": "The energy of the saddle less that of the surface before the step.", "eV": {"r²SCAN+rVV10": 2.67, "CCSD(T) on a cluster": 2.93, "HSE06-D3(BJ)": 2.64, "rev-vdW-DF2": 2.48, "RPBE": 2.49, "ωB97M-V": 2.93}, "agreement": "The slab's 4 methods with dispersion span 0.45 eV, or 17% of r²SCAN+rVV10's value.", "zero_point_term_to_add_eV": {"r²SCAN+rVV10": -0.1}}, {"quantity": "reverse barrier", "definition": "The energy of the saddle less that of the path's end.", "eV": {"r²SCAN+rVV10": 0.55, "CCSD(T) on a cluster": 0.75, "HSE06-D3(BJ)": 0.58, "rev-vdW-DF2": 0.68, "RPBE": 0.74, "ωB97M-V": 0.68}, "agreement": "The slab's 4 methods with dispersion span 0.13 eV, or 24% of r²SCAN+rVV10's value.", "zero_point_term_to_add_eV": {"r²SCAN+rVV10": 0.01}}, {"quantity": "reaction energy", "definition": "The energy of the products apart less that of the surface before the step. It's negative where the step releases energy. The surface after is the lowest of 3 relaxed forms.", "eV": {"r²SCAN+rVV10": 2.17, "CCSD(T) on a cluster": 2.23, "HSE06-D3(BJ)": 2.14, "rev-vdW-DF2": 1.86, "RPBE": 1.73, "ωB97M-V": 2.33}, "agreement": "The slab's 4 methods with dispersion agree on the sign, and span 0.47 eV, or 22% of r²SCAN+rVV10's value. RPBE, without dispersion, has the same sign as r²SCAN+rVV10.", "zero_point_term_to_add_eV": {"r²SCAN+rVV10": -0.16}}, {"quantity": "reaction energy before anything leaves", "definition": "The energy of the path's end less that of the surface before the step.", "eV": {"r²SCAN+rVV10": 2.12, "CCSD(T) on a cluster": 2.18, "HSE06-D3(BJ)": 2.06, "rev-vdW-DF2": 1.8, "RPBE": 1.75, "ωB97M-V": 2.25}, "agreement": "The slab's 4 methods with dispersion agree on the sign, and span 0.45 eV, or 21% of r²SCAN+rVV10's value. RPBE, without dispersion, has the same sign as r²SCAN+rVV10.", "zero_point_term_to_add_eV": {"r²SCAN+rVV10": -0.11}}, {"quantity": "desorption energy of what leaves", "definition": "The energy of the products apart less that of the path's end. It includes the surface's relaxation afterwards, and no barrier to it was searched for.", "eV": {"r²SCAN+rVV10": 0.05, "CCSD(T) on a cluster": 0.06, "HSE06-D3(BJ)": 0.08, "rev-vdW-DF2": 0.06, "RPBE": -0.02, "ωB97M-V": 0.09}, "agreement": "The slab's 4 methods with dispersion agree on the sign, and span 0.04 eV.", "zero_point_term_to_add_eV": {"r²SCAN+rVV10": -0.05}}], "rate_constants": {"about": "log₁₀ of rates in s⁻¹ over one saddle at one site, by harmonic transition-state theory. Each takes its method's energies, and r²SCAN+rVV10's quantum vibrations of the atoms that the zero-point terms cover, with those under 50 cm⁻¹ raised to that. The spread is that of the methods with dispersion. It isn't the whole error, since tunnelling, other paths, anharmonic motion and the other atoms' entropy are left out. None is given where a barrier is too low for the theory, or from a molecule that the method binds by under 3kT. They haven't been checked against measurements, and aren't rates of growth or etching.", "tables": [{"of": "From the surface before the step over the saddle.", "rates": [{"celsius": 400, "log10_per_second": {"r²SCAN+rVV10": -6.1, "CCSD(T) on a cluster": -8.0, "HSE06-D3(BJ)": -5.8, "rev-vdW-DF2": -4.6, "RPBE": -4.7, "ωB97M-V": -8.0}, "spread_in_decades": 3.4}, {"celsius": 600, "log10_per_second": {"r²SCAN+rVV10": -1.6, "CCSD(T) on a cluster": -3.0, "HSE06-D3(BJ)": -1.4, "rev-vdW-DF2": -0.4, "RPBE": -0.5, "ωB97M-V": -3.0}, "spread_in_decades": 2.6}, {"celsius": 800, "log10_per_second": {"r²SCAN+rVV10": 1.3, "CCSD(T) on a cluster": 0.1, "HSE06-D3(BJ)": 1.4, "rev-vdW-DF2": 2.2, "RPBE": 2.1, "ωB97M-V": 0.1}, "spread_in_decades": 2.1}, {"celsius": 1000, "log10_per_second": {"r²SCAN+rVV10": 3.2, "CCSD(T) on a cluster": 2.2, "HSE06-D3(BJ)": 3.3, "rev-vdW-DF2": 4.0, "RPBE": 3.9, "ωB97M-V": 2.2}, "spread_in_decades": 1.8}]}]}, "notes": ["HSE06-D3(BJ)'s values are less sure, since the program warned of the path's end (dispersion reference change)."], "states": {"about": "All of these are r²SCAN+rVV10's, unless a key names another method. An atom's number is its place in the cell, and a bonded neighbour is any atom within about 1.3 times the sum of the covalent radii, which at a saddle can be a mere contact. Energies count from the surface before the step, with any arriving gas far away. An imaginary wavenumber is from DFT's curvature along a direction that the optimiser's model gave, so its size is a lower limit. Stiff vibrations are the harmonic ones above 1300 cm⁻¹, of the atoms around the reacting bonds alone. Bader's charges are left out where their basins were doubtful, and on a slab with covalent bonds between like atoms, where their signs can mislead. Löwdin's are on another scale, and are too positive by the electrons that their orbitals miss, as their mean shows. A slab's gap and edges are those of the whole thin slab at its k-points, surface states and underside included, so they aren't the material's own. Those points omit Γ, so they can overstate even the slab's gap, and serve only to compare states. Where a molecule has no bound empty level, its LUMO is a state of its box. The dipole is the whole cell's, and is positive where its positive end is on top.", "in_order": [{"state": "the surface before the step", "is": "a minimum", "energy_eV": 0.0, "lengths_Å": {"H159–H160": 3.51, "Si11–H159": 1.49, "Si12–H160": 1.49, "Si12–H159": 3.26}, "stiff_vibrations_per_cm": [2157, 2163], "bonded_neighbours_Å": {"Si11": "H159 1.49, Si27 2.34, Si12 2.39, Ge23 2.38", "Si12": "H160 1.49, Ge24 2.37, Ge28 2.37, Si11 2.39", "H159": "Si11 1.49", "H160": "Si12 1.49"}, "loewdin_charges_e": {"Si11": 0.17, "Si12": 0.2, "H159": -0.04, "H160": -0.05, "mean of all atoms": 0.03}, "gap_eV": {"r²SCAN+rVV10": 1.87, "HSE06-D3(BJ)": 2.3}, "band_edges_from_the_vacuum_eV": {"r²SCAN+rVV10": {"highest_filled": -5.06, "lowest_empty": -3.19}, "HSE06-D3(BJ)": {"highest_filled": -5.27, "lowest_empty": -2.97}}, "dipole_e_Å": 0.24}, {"state": "the path's start", "is": "a minimum", "energy_eV": 0.0, "lengths_Å": {"H159–H160": 3.5, "Si11–H159": 1.49, "Si12–H160": 1.49, "Si12–H159": 3.26}}, {"state": "the saddle", "is": "a saddle", "energy_eV": 2.67, "lengths_Å": {"H159–H160": 0.97, "Si11–H159": 2.1, "Si12–H160": 1.68, "Si12–H159": 1.73}, "angles_deg": {"Si11–H159–H160": 149, "Si12–H160–H159": 76}, "imaginary_wavenumber_per_cm": 891, "stiff_vibrations_per_cm": [1451, 1838], "bonded_neighbours_Å": {"Si11": "Si27 2.37, Si12 2.41, Ge23 2.42", "Si12": "H160 1.68, H159 1.73, Ge24 2.36, Ge28 2.36, Si11 2.41", "H159": "H160 0.97, Si12 1.73", "H160": "H159 0.97, Si12 1.68"}, "loewdin_charges_e": {"Si11": -0.19, "Si12": 0.3, "H159": 0.15, "H160": 0.04, "mean of all atoms": 0.03}, "gap_eV": {"r²SCAN+rVV10": 1.8, "HSE06-D3(BJ)": 2.21}, "dipole_e_Å": 0.25}, {"state": "the path's end", "is": "a minimum", "energy_eV": 2.12, "lengths_Å": {"H159–H160": 0.74, "Si11–H159": 4.01, "Si12–H160": 3.18, "Si12–H159": 3.08}, "stiff_vibrations_per_cm": [4379], "bonded_neighbours_Å": {"Si11": "Si12 2.32, Si27 2.38, Ge23 2.43", "Si12": "Si11 2.32, Ge24 2.34, Ge28 2.35", "H159": "H160 0.74", "H160": "H159 0.74"}, "loewdin_charges_e": {"Si11": -0.13, "Si12": 0.28, "H159": 0.04, "H160": 0.04, "mean of all atoms": 0.03}, "gap_eV": {"r²SCAN+rVV10": 1.31, "HSE06-D3(BJ)": 1.7}, "dipole_e_Å": 0.18}, {"state": "the surface after the step", "is": "a minimum", "bonded_neighbours_Å": {"Si11": "Si12 2.31, Si27 2.38, Ge23 2.42", "Si12": "Si11 2.31, Ge24 2.34, Ge28 2.35"}, "loewdin_charges_e": {"Si11": -0.12, "Si12": 0.27, "mean of all atoms": 0.03}, "gap_eV": {"r²SCAN+rVV10": 1.24, "HSE06-D3(BJ)": 1.64}, "band_edges_from_the_vacuum_eV": {"r²SCAN+rVV10": {"highest_filled": -5.06, "lowest_empty": -3.81}, "HSE06-D3(BJ)": {"highest_filled": -5.25, "lowest_empty": -3.61}}, "dipole_e_Å": 0.16}, {"state": "the leaving gas", "is": "a molecule of H₂", "lengths_Å": {"H159–H160": 0.74}, "stiff_vibrations_per_cm": [4431], "bonded_neighbours_Å": {"H159": "H160 0.74", "H160": "H159 0.74"}, "loewdin_charges_e": {"H159": 0.04, "H160": 0.04, "mean of all atoms": 0.04}, "homo_lumo_gap_eV": {"r²SCAN+rVV10": 10.91, "HSE06-D3(BJ)": 11.49}}]}, "structures": {"about": "Positions in Å of the reacting groups and the atoms that hold them, with the vacuum along +z. The slab is periodic in its plane, so two bonded atoms may be printed a cell apart. The minima and saddles are r²SCAN+rVV10's.", "the path's start": "Si11 8.45 7.76 15.32; Si12 10.84 7.72 15.31; Ge23 7.81 5.80 14.13; Ge24 11.47 5.77 14.11; Si27 7.85 9.63 14.03; Ge28 11.46 9.59 13.98; H159 7.90 7.82 16.70; H160 11.40 7.80 16.69", "the saddle": "Si11 8.29 7.78 15.57; Si12 10.62 7.71 14.99; Ge23 7.81 5.86 14.17; Ge24 11.47 5.70 14.08; Si27 7.86 9.57 14.07; Ge28 11.46 9.67 13.95; H159 10.10 7.83 16.63; H160 11.07 7.82 16.61", "the path's end": "Si11 8.26 7.78 15.59; Si12 10.46 7.70 14.87; Ge23 7.81 5.86 14.18; Ge24 11.49 5.73 14.13; Si27 7.87 9.56 14.07; Ge28 11.46 9.63 13.97; H159 11.67 8.13 17.67; H160 12.36 8.12 17.39"}, "run_times": ["relaxations with the learned potential PET-MAD and D3(BJ) (160 atoms): 22 s on 8 vCPUs (Intel Xeon).", "search for the step's paths with the learned potential PET-MAD and D3(BJ) (160 atoms): 837 s on 16 vCPUs (AMD EPYC).", "r²SCAN+rVV10 relaxation in our DFT code, with the learned potential PET-MAD choosing the steps, 4 runs (158 to 160 atoms): 92 to 107 s each on 16 vCPUs (AMD EPYC).", "r²SCAN+rVV10 single point in our DFT code, with a search for lower electronic states, 8 runs (158 to 160 atoms): 139 to 359 s each on 16 vCPUs (AMD EPYC).", "r²SCAN+rVV10 search for saddles and their ends in our DFT code, with the learned potential PET-MAD choosing the steps (160 atoms): 2,186 s on 16 vCPUs (AMD EPYC).", "r²SCAN+rVV10 relaxation of a molecule in our DFT code, with the learned potential PET-MAD choosing the steps (2 atoms): 15 s on 8 vCPUs (AMD EPYC).", "r²SCAN+rVV10 single point of a molecule in our DFT code, with a search for lower electronic states (2 atoms): 27 s on 8 vCPUs (Intel Xeon).", "rev-vdW-DF2 single point of a molecule in our DFT code, with a search for lower electronic states (2 atoms): 7 s on 8 vCPUs (AMD EPYC).", "RPBE single point of a molecule in our DFT code, with a search for lower electronic states (2 atoms): 4 s on 8 vCPUs (AMD EPYC).", "HSE06-D3(BJ) single point of a molecule in our DFT code, with a search for lower electronic states (2 atoms): 7 s on 8 vCPUs (AMD EPYC).", "ωB97M-V single point of a molecule in our DFT code, with a search for lower electronic states (2 atoms): 22 s on 8 vCPUs (AMD EPYC).", "rev-vdW-DF2 single point in our DFT code, with a search for lower electronic states (160 atoms): 81 s on 16 vCPUs (AMD EPYC).", "RPBE single point in our DFT code, with a search for lower electronic states (160 atoms): 103 s on 16 vCPUs (AMD EPYC).", "HSE06-D3(BJ) single point in our DFT code, with a search for lower electronic states (160 atoms): 26 s on one H200.", "ωB97M-V single point in our DFT code, with a search for lower electronic states (160 atoms): 81 s on one H200.", "rev-vdW-DF2 single points on 3 structures in our DFT code, with a search for lower electronic states (160 atoms): 271 s on 16 vCPUs (AMD EPYC).", "RPBE single points on 3 structures in our DFT code, with a search for lower electronic states (160 atoms): 210 s on 16 vCPUs (AMD EPYC).", "HSE06-D3(BJ) single points on 3 structures in our DFT code, with a search for lower electronic states (160 atoms): 74 s on one H200.", "ωB97M-V single points on 3 structures in our DFT code, with a search for lower electronic states (160 atoms): 243 s on one H200.", "r²SCAN+rVV10 force constants by finite differences in our DFT code, 4 runs (158 to 160 atoms): 701 to 742 s each on 16 vCPUs (AMD EPYC).", "r²SCAN+rVV10 force constants by finite differences in our DFT code (2 atoms): 18 s on 8 vCPUs (AMD EPYC).", "single points of a molecule or a capped cluster in HSE06-D3(BJ), ωB97M-V, r²SCAN+rVV10, in a triple-zeta basis, in our DFT code, 5 runs (2 to 23 atoms): 6 to 51 s each on 8 vCPUs (AMD EPYC).", "CCSD(T) of a molecule or a capped cluster in a triple-zeta basis, with MP2 in a quadruple-zeta one, in our DFT code, 4 runs (21 to 23 atoms): 124 to 141 s each on 32 vCPUs (AMD EPYC).", "CCSD(T) of a molecule or a capped cluster in a triple-zeta basis, with MP2 in a quadruple-zeta one, in our DFT code (2 atoms): 5 s on 8 vCPUs (AMD EPYC)."]}